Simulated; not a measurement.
{"material": "amorphous SiO₂/largely crystalline HfO₂ with an oxide layer of 75% Ba and 25% Yb", "family": "dipole layers between amorphous silica and largely crystalline hafnia", "design": {"dopant": "Yb", "codopant": "Ba", "share": 75}, "added_cations_1e14_per_cm2": {"Ba": 5.44, "Yb": 1.81}, "method": "Learned potentials made this structure. NEP89 quenched the two films, and PET-MAD relaxed them, and then, with every mass set to 25 u, melted the middle of the stack at 5000 K, held it at 3200 K for 4.5 ps, cooled it to 1400 K in 9 ps and then to 100 K, and relaxed it. r²SCAN in VASP at 420 eV (PAW, Γ point, dipole correction) then relaxed it for up to 12 steps, towards 0.12 eV/Å. Atoms tagged 0 stayed where the potentials put them, and those tagged 2 moved as one body. A threshold shift is the vacuum step of a blank, which is the same stack with a layer of HfO₂, less this stack's. The learned potential is poor for open 4f shells, so it melted Lu in place of Yb, and only the DFT relaxation tells the two apart. There Yb is trivalent, with its 4f electrons held in the core, so their levels are left out of the gap. Our DFT code has no PAW file of Eu, Gd or Yb with 4f in the core, so VASP calculated these cells. The undoped ones are our DFT code's.", "check_against_measurements": "This method missed its check: for six elements, differences between mean shifts were 0.32 V off, where 0.25 was allowed and predicting no change gives 0.44. That supports a large change's direction, and not its size. The other quantities are unchecked. No measured shift was compared for Ba. No measured shift was compared for Yb.", "limits": "There is no silicon channel, gate metal or fixed charge, and the layer was put at the interface by hand. The potentials have no explicit long-range electrostatics. PET-MAD's energies favour large dipoles more than r²SCAN's do, so it probably exaggerates differences between layers. The slab's free faces can set its gap. The melt's height is fixed by an assumed volume for each oxide, which the added thickness mostly repeats.", "note": "This is one small glass. Its step scatters from glass to glass by 0.6 to 1.2 V, depending on the layer, so only the mean of many is a prediction. A state's shares are of its weight inside VASP's PAW spheres, and another division would give other shares.", "zero_of_the_shifts": "The blank only adds HfO₂ to HfO₂, which should shift nothing, yet its vacuum step lies 0.26 ± 0.05 V from that of the stack with no layer, for an unknown cause. So the zero of these shifts is unsure by about that much, and those from the blank were mostly more negative than the measured ones.", "threshold_shift_of_all_cells_V": {"mean": -1.179, "standard_error": 0.086, "cells": 127, "mean_from_the_stack_with_no_layer": -0.911}, "r2SCAN": {"vacuum_step_hafnia_less_silica_eV": 0.228, "slab_gap_eV": 3.664, "highest_filled_state_shares": {"O": 0.94, "Si": 0.0, "Hf": 0.03, "Ba": 0.01, "Yb": 0.01}, "lowest_empty_state_shares": {"O": 0.59, "Si": 0.38, "Hf": 0.0, "Ba": 0.03, "Yb": 0.0}, "threshold_shift_V": -1.567, "largest_force_left_eV_per_angstrom": 0.716, "dopants": {"Ba": {"effective_coordination_number": 5.12, "oxygen_bond_angstrom": 2.722, "share_of_its_oxygens_on_Si": 0.65, "share_of_its_oxygens_on_Hf": 0.42}, "Yb": {"effective_coordination_number": 5.63, "oxygen_bond_angstrom": 2.213, "share_of_its_oxygens_on_Si": 0.3, "share_of_its_oxygens_on_Hf": 0.7}}, "Si_O_Si_bridges": 42, "oxygens_on_one_Si": 12, "O_O_bonds": 0}, "structure_from_the_learned_potentials": {"cell_angstrom": [10.5, 10.5, 30.0], "elements": "O Si O O O O Si O O O Si O O O Si O O Si O Si O Si O O O Si O Si Si O Si Si O O O O Si O O O O O Si O O O O O Si Si Si Si O O O O O O O O Si O O Si Si Si O O Si O Si O Hf O O O Hf Hf Hf O O O Hf Hf O O O Hf Hf O O Hf O O O O Hf O O Hf Hf Hf O O O O O O Hf O Hf O O O O O Hf O Hf Hf O Hf O Hf O O O O O O Hf O Hf O O O O O Hf Hf O O O O O Ba Yb O Ba O O Yb Ba Ba O O O Ba O O Ba", "tags": "10101111011001011011101010001011110111000010000100101010010000010110110022222221112212211212111112211222112221112121212121212121221122121211121111111111111111111", "positions_angstrom": [[8.587, 4.901, 12.656], [9.276, 6.598, 9.01], [1.686, 10.252, 10.933], [2.996, 5.014, 5.293], [6.387, 2.208, 11.09], [9.308, 9.086, 11.87], [0.745, 2.224, 12.94], [0.365, 5.908, 13.841], [1.563, 6.036, 7.024], [8.496, 6.241, 10.397], [5.001, 2.068, 11.893], [9.256, 2.443, 7.578], [2.486, 1.594, 9.018], [6.3, 0.05, 15.289], [8.118, 1.306, 7.467], [8.844, 1.066, 10.892], [3.754, 6.164, 12.154], [5.619, 5.34, 8.564], [4.037, 1.034, 11.132], [2.862, 0.396, 10.132], [2.267, 8.229, 16.322], [3.418, 9.474, 7.547], [8.411, 3.55, 10.291], [8.483, 7.932, 8.492], [1.129, 1.644, 16.719], [4.455, 5.193, 5.996], [5.246, 6.572, 5.634], [1.819, 4.564, 6.361], [4.308, 7.221, 13.381], [4.248, 5.209, 7.654], [9.637, 4.918, 13.967], [1.178, 3.9, 10.352], [10.176, 0.932, 13.066], [0.086, 4.971, 10.926], [0.328, 7.123, 8.957], [5.914, 7.291, 13.304], [9.044, 0.108, 12.189], [2.628, 4.618, 10.336], [0.644, 3.569, 8.865], [4.739, 2.2, 7.71], [10.146, 8.079, 6.583], [4.772, 8.794, 6.972], [8.974, 4.822, 11.123], [6.522, 4.073, 8.045], [7.016, 1.912, 6.433], [3.622, 9.763, 9.15], [6.17, 6.789, 8.092], [7.562, 0.112, 12.921], [5.922, 2.996, 6.954], [5.887, 7.631, 6.719], [7.74, 2.05, 10.273], [8.675, 8.676, 7.066], [4.363, 3.566, 11.999], [8.685, 10.321, 7.115], [1.133, 2.696, 11.45], [0.257, 4.085, 6.258], [2.465, 3.141, 6.882], [10.338, 3.336, 13.833], [2.119, 8.528, 7.4], [7.323, 1.287, 8.881], [10.026, 3.853, 7.711], [3.101, 0.407, 6.814], [5.366, 3.873, 5.694], [6.823, 0.999, 14.11], [0.922, 7.451, 7.463], [3.612, 7.341, 16.281], [5.226, 5.307, 10.132], [9.201, 5.213, 8.111], [4.0, 4.91, 11.178], [5.424, 1.583, 13.392], [3.167, 1.871, 7.562], [7.318, 8.254, 6.229], [9.678, 2.314, 23.177], [8.323, 9.318, 24.638], [3.072, 5.813, 24.647], [8.322, 5.813, 24.639], [9.69, 5.812, 23.17], [7.021, 4.061, 24.276], [9.69, 9.315, 23.169], [9.192, 5.719, 20.986], [9.262, 2.487, 16.816], [6.487, 5.689, 17.246], [1.776, 7.563, 24.277], [7.028, 7.564, 24.269], [1.756, 6.148, 20.053], [8.264, 0.578, 22.687], [5.873, 2.316, 24.705], [0.255, 2.455, 18.41], [8.375, 7.675, 20.472], [3.014, 4.056, 22.696], [9.335, 0.868, 18.772], [1.768, 0.566, 24.284], [4.134, 5.794, 21.029], [0.99, 3.73, 20.014], [6.308, 4.35, 19.775], [3.579, 8.621, 13.111], [5.7, 9.135, 19.266], [0.62, 2.314, 24.707], [5.543, 4.061, 22.892], [5.376, 2.496, 19.231], [2.844, 4.211, 20.543], [4.438, 5.814, 23.175], [0.294, 4.061, 22.894], [5.882, 5.819, 24.697], [9.432, 10.328, 15.89], [9.411, 2.319, 21.109], [3.027, 7.566, 22.693], [5.542, 0.568, 22.893], [4.426, 2.315, 23.184], [4.598, 0.516, 19.105], [3.015, 0.443, 20.467], [3.96, 3.993, 18.88], [5.884, 9.312, 24.699], [4.334, 9.299, 21.095], [5.553, 7.565, 22.881], [7.128, 9.493, 20.607], [7.021, 0.566, 24.276], [6.976, 1.964, 20.364], [4.438, 9.315, 23.177], [10.164, 1.524, 15.359], [3.064, 2.317, 24.665], [0.052, 5.481, 19.184], [8.265, 4.055, 22.688], [8.035, 3.811, 20.625], [0.631, 5.817, 24.701], [1.924, 9.236, 20.174], [3.072, 9.317, 24.649], [3.955, 2.385, 20.981], [0.294, 0.568, 22.894], [3.013, 0.577, 22.698], [5.191, 5.836, 18.69], [7.028, 9.549, 17.896], [1.77, 4.061, 24.283], [8.315, 2.316, 24.656], [8.716, 5.061, 15.265], [0.305, 7.564, 22.884], [4.229, 7.704, 19.03], [8.278, 7.566, 22.683], [8.501, 0.523, 20.552], [3.009, 7.648, 20.595], [6.63, 7.185, 19.623], [0.63, 9.311, 24.7], [1.664, 1.278, 19.333], [9.596, 7.271, 18.89], [9.579, 9.307, 21.041], [2.155, 4.498, 15.592], [7.675, 0.769, 16.935], [1.81, 1.811, 14.041], [7.224, 7.785, 15.757], [0.635, 4.482, 17.578], [4.88, 8.326, 16.355], [7.821, 4.093, 16.931], [1.215, 7.992, 12.072], [6.805, 8.343, 11.29], [8.974, 4.051, 18.884], [3.661, 6.007, 17.217], [6.404, 2.471, 17.517], [3.635, 10.379, 15.133], [3.713, 6.546, 14.754], [7.898, 1.992, 14.763], [0.566, 9.343, 17.933]]}, "structure_after_r2SCAN": {"cell_angstrom": [10.5, 10.5, 30.0], "elements": "O Si O O O O Si O O O Si O O O Si O O Si O Si O Si O O O Si O Si Si O Si Si O O O O Si O O O O O Si O O O O O Si Si Si Si O O O O O O O O Si O O Si Si Si O O Si O Si O Hf O O O Hf Hf Hf O O O Hf Hf O O O Hf Hf O O Hf O O O O Hf O O Hf Hf Hf O O O O O O Hf O Hf O O O O O Hf O Hf Hf O Hf O Hf O O O O O O Hf O Hf O O O O O Hf Hf O O O O O Ba Yb O Ba O O Yb Ba Ba O O O Ba O O Ba", "tags": "10101111011001011011101010001011110111000010000100101010010000010110110022222221112212211212111112211222112221112121212121212121221122121211121111111111111111111", "positions_angstrom": [[8.593, 4.773, 12.64], [9.276, 6.598, 9.01], [1.666, 10.186, 10.906], [2.996, 5.014, 5.293], [6.404, 2.129, 11.119], [9.256, 8.932, 11.715], [0.738, 2.014, 12.873], [0.362, 5.612, 13.896], [1.563, 6.036, 7.024], [8.502, 6.198, 10.388], [4.993, 2.003, 11.895], [9.256, 2.443, 7.578], [2.486, 1.594, 9.018], [6.231, -0.374, 15.079], [8.118, 1.306, 7.467], [8.886, 1.01, 10.837], [3.689, 6.112, 12.107], [5.619, 5.34, 8.564], [4.01, 1.034, 11.086], [2.838, 0.375, 10.131], [2.273, 7.953, 16.265], [3.418, 9.474, 7.547], [8.426, 3.506, 10.267], [8.483, 7.932, 8.492], [1.054, 1.063, 16.566], [4.455, 5.193, 5.996], [5.246, 6.572, 5.634], [1.819, 4.564, 6.361], [4.292, 7.103, 13.368], [4.248, 5.209, 7.654], [9.615, 4.632, 13.975], [1.173, 3.838, 10.365], [10.204, 0.672, 12.974], [0.104, 4.942, 10.925], [0.328, 7.123, 8.957], [5.894, 7.14, 13.222], [9.022, -0.046, 12.072], [2.652, 4.49, 10.326], [0.644, 3.569, 8.865], [4.739, 2.2, 7.71], [10.146, 8.079, 6.583], [4.772, 8.794, 6.972], [8.991, 4.775, 11.111], [6.522, 4.073, 8.045], [7.016, 1.912, 6.433], [3.622, 9.763, 9.15], [6.17, 6.789, 8.092], [7.522, -0.006, 12.759], [5.922, 2.996, 6.954], [5.887, 7.631, 6.719], [7.753, 2.011, 10.292], [8.675, 8.676, 7.066], [4.411, 3.524, 12.007], [8.685, 10.321, 7.115], [1.066, 2.594, 11.401], [0.257, 4.085, 6.258], [2.465, 3.141, 6.882], [10.254, 3.042, 13.775], [2.119, 8.528, 7.4], [7.323, 1.287, 8.881], [10.026, 3.853, 7.711], [3.101, 0.407, 6.814], [5.366, 3.873, 5.694], [6.72, 0.73, 14.023], [0.922, 7.451, 7.463], [3.556, 6.982, 16.282], [5.219, 5.284, 10.125], [9.201, 5.213, 8.111], [4.0, 4.845, 11.176], [5.348, 1.43, 13.368], [3.167, 1.871, 7.562], [7.318, 8.254, 6.229], [9.458, 1.673, 22.902], [8.103, 8.677, 24.362], [2.852, 5.172, 24.372], [8.103, 5.172, 24.364], [9.471, 5.172, 22.895], [6.801, 3.42, 24.001], [9.471, 8.674, 22.893], [8.97, 5.099, 20.73], [9.168, 1.934, 16.695], [6.248, 5.006, 16.99], [1.556, 6.922, 24.002], [6.808, 6.923, 23.993], [1.556, 5.515, 19.842], [8.044, -0.063, 22.412], [5.653, 1.675, 24.43], [0.11, 1.862, 18.297], [8.156, 7.064, 20.213], [2.795, 3.415, 22.421], [9.162, 0.274, 18.576], [1.548, -0.075, 24.009], [3.941, 5.145, 20.767], [0.773, 3.128, 19.837], [6.111, 3.707, 19.533], [3.54, 8.507, 13.191], [5.494, 8.491, 18.894], [0.4, 1.673, 24.432], [5.324, 3.42, 22.617], [5.18, 1.873, 18.996], [2.652, 3.589, 20.294], [4.218, 5.173, 22.9], [0.075, 3.42, 22.619], [5.663, 5.178, 24.422], [9.314, 9.892, 15.599], [9.186, 1.676, 20.844], [2.807, 6.925, 22.418], [5.322, -0.073, 22.617], [4.206, 1.674, 22.909], [4.41, -0.118, 18.813], [2.858, -0.203, 20.232], [3.759, 3.37, 18.622], [5.664, 8.671, 24.423], [4.126, 8.678, 20.834], [5.333, 6.924, 22.606], [6.891, 8.843, 20.318], [6.801, -0.074, 24.001], [6.758, 1.337, 20.12], [4.218, 8.674, 22.901], [10.117, 1.092, 15.24], [2.844, 1.676, 24.39], [-0.158, 4.876, 18.978], [8.045, 3.414, 22.413], [7.84, 3.172, 20.376], [0.411, 5.176, 24.426], [1.741, 8.621, 19.925], [2.852, 8.676, 24.374], [3.769, 1.75, 20.71], [0.074, -0.073, 22.618], [2.793, -0.064, 22.423], [5.028, 5.205, 18.503], [7.044, 8.949, 17.721], [1.55, 3.42, 24.008], [8.095, 1.675, 24.381], [8.638, 4.714, 15.235], [0.085, 6.924, 22.609], [4.054, 7.047, 18.88], [8.058, 6.925, 22.408], [8.234, -0.125, 20.315], [2.789, 7.022, 20.364], [6.467, 6.558, 19.277], [0.41, 8.67, 24.425], [1.49, 0.67, 19.15], [9.404, 6.657, 18.654], [9.347, 8.68, 20.764], [2.141, 4.056, 15.534], [7.603, 0.193, 16.794], [1.867, 1.622, 13.904], [7.156, 7.155, 15.725], [0.511, 3.882, 17.406], [4.85, 7.906, 16.589], [7.624, 3.448, 16.655], [1.19, 7.922, 12.202], [6.73, 8.258, 11.259], [8.785, 3.45, 18.656], [3.501, 5.547, 17.048], [6.216, 1.82, 17.298], [3.554, 10.176, 15.352], [3.786, 6.343, 14.72], [7.718, 1.77, 14.723], [0.315, 8.786, 17.802]]}, "run_times": ["melt and quench of 2 cells with the learned potential PET-MAD, 64 runs (161 atoms): 2,278 to 5,481 s each on 4 vCPUs (AMD EPYC, Intel Xeon).", "r²SCAN relaxation in VASP, 127 runs (161 atoms): 1,347 to 9,140 s each on 16 vCPUs (AMD EPYC, Intel Xeon).", "HSE06 single point in VASP, 4 runs (161 atoms): 1,898 to 2,344 s each on 16 vCPUs (AMD EPYC)."]}